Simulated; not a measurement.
{"formula": "Mn3As2", "space_group": "C2/m", "property": "surface energy and work function", "of": {"face": "(0 1 0)", "termination": "Mn3As2, with Mn3As2 at 1.87 Å beneath it as cut"}, "method": {"name": "r²SCAN on a slab", "program": "dft", "known_error": "In our r²SCAN tests on four faces of Fe and Ni, work functions were 0.25 to 1.0 eV too low, and Fe's mean surface energy matched measurement; other magnets' are untested."}, "notes": ["The slab was started in the crystal's magnetic order, and no other was tried at the face.", "The surface stress is rough: in our test on one face of a metal, it went from 0.8 to 1.9 N/m with the mesh and the thickness.", "The moments are sizes, for each element's outermost atoms, however deep those lie. Each is within a sphere whose radius is about 0.4 of its atom's shortest bond, so a change in that bond at the face changes the value by that alone.", "The cut breaks 21.9 Mn–As (2.60 to 2.80 Å) and 10.9 Mn–Mn (2.86 to 3.12 Å) bonds per nm², for the two new faces together.", "The slab is bare and stoichiometric. A learned potential (PET-OMat) chose its cut and starting positions, from which r²SCAN relaxed it. A reconstruction may have been missed, and no other thickness was tried.", "The remaining notes are on the crystal's structure and ground state.", "A non-collinear magnetic order, of which none was calculated, may be lower.", "r²SCAN can give a metal moments that are too large, or that the real one lacks, and can choose the wrong order.", "r²SCAN's large moments on Mn made several metals' volumes over 5% too large in our tests."], "caution": "The crystal's structure or ground state is in some doubt; see the notes after the results.", "values": {"surface_energy_J_per_m2": 1.01, "work_function_eV": 4.31, "tensile_surface_stress_averaged_over_directions_N_per_m": 0.3, "outer_atoms_move_out_from_slab_middle_A": {"Mn": {"least": -0.54, "greatest": 0.22}, "As": {"least": 0.07, "greatest": 0.17}}, "moment_within_spheres_of_topmost_atoms_μB": {"Mn": 4.05}, "their_moment_within_spheres_in_the_crystal_μB": {"Mn": 3.9}}, "structure": {"cell": {"a": 13.318, "b": 3.73, "c": 9.263, "beta": 132.11}, "sites": [["Mn", "2a", 0, 0, 0], ["Mn", "2d", 0, 0.5, 0.5], ["Mn", "4i", 0.1206, 0, 0.4211], ["Mn", "4i", 0.2003, 0, 0.8282], ["As", "4i", 0.2521, 0, 0.316], ["As", "4i", 0.4419, 0, 0.1606]], "relaxed_in": "r²SCAN", "starting_structure": "a calculated one from the Materials Project", "slab": {"atoms": 60, "thickness_A": 11.2, "surface_cell": {"a": 9.26, "b": 9.89, "gamma": 88.1}}}, "ground_state": {"method": "r²SCAN", "program": "dft", "energy_above_hull_meV_per_atom": 31, "magnetic_order": "antiferromagnetic", "kind_of_order_is_decided_in_this_method": false}, "notes_on_the_results": {"notes": ["The remaining notes are on the crystal's structure and ground state.", "The crystal lies 31 meV per atom above another structure of this formula, one from our own calculations in space group Ibam.", "The magnetic order is undecided, since the lowest states are too close to rank with confidence."]}, "run_times": {"this_property": ["The learned potential PET-OMat, first guess at the structure, which DFT may not use (20 atoms): 8 s on 4 vCPUs (AMD EPYC).", "The learned potential PET-OMat, screening and relaxations of candidate slabs, 3 runs (at most 96 atoms): from 49 s (1 face) to 4.2 min (15 faces) on 16 vCPUs (AMD EPYC), summing to 6.5 min.", "r²SCAN relaxation in a fixed cell (40 atoms, 30 k-points, spin-polarised, cell with vacuum, 5 steps): 7 s on one H100 GPU.", "r²SCAN relaxation in a fixed cell, 4 runs (spin-polarised, cell with vacuum): from 2.9 min (80 atoms, 15 k-points, 5 steps) to 14 min (60 atoms, 20 k-points, 6 steps) on 16 vCPUs, summing to 35 min.", "r²SCAN single point, 8 runs (spin-polarised): from 34 s (20 atoms, 648 k-points) to 13 min (60 atoms, 45 k-points, cell with vacuum) on 16 vCPUs, summing to 28 min.", "r²SCAN single point (80 atoms, 32 k-points, spin-polarised, cell with vacuum): 12 s on one H100 GPU.", "Together these used 19 vCPU-hours and 19 s of an H100.", "These runs were for 5 cuts of its faces together."]}}